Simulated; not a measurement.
{"title": "A matched pair for the selective deposition of HfO₂: Hf(NMe₂)₄, with SiMe₂(NMe₂)₂ as the inhibitor, on TiN(100) and on HfO₂", "precursor": "Hf(NMe₂)₄ [tetrakis(dimethylamido)hafnium]", "inhibitor": "SiMe₂(NMe₂)₂ [bis(dimethylamino)dimethylsilane]", "co-reactant": "H₂O [water]", "series": ["Selective deposition: Hf(NMe₂)₄ [tetrakis(dimethylamido)hafnium], after SiMe₂(NMe₂)₂ [bis(dimethylamino)dimethylsilane], on two surfaces. The first is each member in turn, and the second is amorphous HfO₂ with 6.7 OH per nm²", "Selective deposition: Hf(NMe₂)₄ [tetrakis(dimethylamido)hafnium], after each inhibitor, on two surfaces. The first is bare TiN(100), and the second is amorphous HfO₂ with 6.7 OH per nm²"], "method": "Plane-wave PAW DFT, on periodic slabs. Learned potentials quenched any glass and proposed the poses and paths, and r²SCAN+rVV10 refined the lowest, so it gives the structures, bond lengths and charges. The other functionals' energies are single points on those structures, with hybrids only where the slab has a gap. A lower pose or path may exist, and only a few sorts of first reaction were searched. On a layer those were up to three sorts at what is left of the surface, and one attack on the inhibitor.", "known_errors": "Such calculations failed our test of whether they predict a measured selectivity. A kinetic rule, which we fixed beforehand, turned their energies into a call of growth on one surface, on the other, or with no selectivity. It was right for 22 of 50 published cases (44%), where always saying “no selectivity” is right for 25. Of the 25 selective cases it got 6 and had 3 backwards, and it called 9 of the other 25 selective. Where all the functionals agreed it was right for 19 of 38. On 24 further cases it got 11, as does that same guess. This tests the slabs, the energies and that rule together, and says nothing of any one energy's accuracy. The simpler comparisons of rates that are given here weren't tested themselves, and neither they nor the methods' agreement should be read as a forecast of whether or where a film grows. Each surface is one small, ideal patch, which is taken to stay as it is. A rate is that of the most reactive site that was found, however scarce, so a face with few such sites can seem as reactive as one with many. Steps, grain boundaries, dirt, later reactions, the precursor's decomposition in the gas and the growth of nuclei are left out, so a ratio of first steps' rates isn't a film's selectivity. This method's transition states missed our check against measurements: r²SCAN+rVV10 put 18 of 19, mostly of small molecules on silicon and metals, lower against the gas than experiments do, and was off by 0.38 eV on average (76% of their mean size, or 3.7 decades in a rate at 250 °C), and rev-vdW-DF2 by 0.30 eV (59%). A second check judged r²SCAN+rVV10's mean errors by pass marks that we fixed beforehand. Its measurements are mostly of small molecules, and its desorptions mostly of weakly bound ones, near 200 K. The 55 free-energy barriers to desorption from metals were 22% off, mostly too high, which passes, but is no better than guessing one value for all (rev-vdW-DF2 was 30% off, mostly too low, and misses). Without Au and Ag r²SCAN+rVV10's error is 32%, which would miss. The 31 on bare oxides and graphite were 18% off, which passes (rev-vdW-DF2 was 29% off, and misses). The 20 prefactors of desorption were 1.5 decades off, mostly too high, which only just passes, but is no better than guessing one value for all. The 16 free-energy barriers to a first reaction on metals were 26% off, mostly too low, which misses (rev-vdW-DF2 was 26% off, mostly too low, and misses). The 14 free-energy barriers to a layer's decomposition on metals were 51% off, mostly too high, which misses, and is no better than guessing one value for all (rev-vdW-DF2 was 50% off, and misses). The worst was four times too high, in a perfect layer that left its fragments no free site, and 3 more layers gave no value. The 10 chances that a precursor reacts at a collision were 4.2 decades off, too high in 8, which misses, and is no better than guessing one value for all (rev-vdW-DF2 was 4.0 decades off, too high in 8, and misses). About half of those references are our estimates from the dose that saturates a face, whereas the calculation is for its best site. The 12 chances that H₂ or CH₄ reacts at a collision with a metal were 1.6 decades off, too high in 12, which passes (rev-vdW-DF2 was 1.0 decades off, too high in 10, and passes). The 43 full layers' densities were 27% off, which misses. On metals the outcome was right for 42 of 43 molecules that react on heating, and 18 of 27 that leave whole, which misses. Another 5 of its slowest cases hadn't ended. No rate was checked for a precursor of Mo, Ru or Hf, on a native oxide, or for any precursor on a layer. ", "definitions": "Energies are electronic ones, in eV, with no zero-point term. A binding energy, a top and a reaction energy count from the surface and the molecule apart, and are negative where they lie lower. A reaction's top is its highest saddle, or what stands in for one, and its products may lie higher still. Its barrier is that top above the whole molecule's bound state, as it's given. No barrier was searched between that state and the gas or a path's start, so the desorption barrier is taken as the binding's size. A reaction's values are those of the site where its path was followed, and its product may lie lower at another. A table of the fastest reaction's rates takes each method's own fastest at each temperature. But on a layer each reaction's way in from the gas was followed too, and gives the top where it's the harder step. A layer's loss counts from the intact layer, with any co-reactant apart. It's that of one of the better-held molecules, so a weaker one may go sooner, and the last ones later. A method that has no value for it is given r²SCAN+rVV10's in the fates. Those and the uptakes are a freshly dosed layer's, before any co-reactant. A star marks what is bound to the surface, and ·H a molecule or ligand that has taken up a hydrogen.", "rates": {"about": "Rates are by transition-state theory, from each named method's energies on r²SCAN+rVV10's structures, with a value for each temperature. The spread is the range of the methods' logarithms. rev-vdW-DF2 and optB88-vdW are close kin, so their agreement shows little. Gases are ideal, with their translation, rigid rotation, symmetry number and spin. Calculated vibrations are r²SCAN+rVV10's harmonic ones, of the whole molecule and of the surface's light atoms that it engages. A small imaginary one counts as real, and any under 50 cm⁻¹ is raised to that. Estimated vibrations come from a rule of ours, which turns a gas's rigid motions into soft vibrations and is fitted to calculated ones, so their prefactors are only typical ones. On 919 calculated states, most of them outside that fit, it misses the free energy's thermal part by 12% on average (about 13-fold in a rate at 280 °C), and by far more with bulky ligands, so it's shifted to match a like calculated state where there is one. For a bulky precursor that is bonded or reacting on an insulator's layer, that shift instead comes from fits of ours to how tightly its structure is held, made on about 4,000 calculated states. With each face left out in turn, they miss those states' thermal part by 5% on average (about threefold in a rate at 250 °C). They're less sure in the most crowded states, and at a top that is no saddle. On a conductor's layer the same fits are used, and are less sure, since they were made on insulators. They're corrected there by half of their mean miss on the clean face, for that precursor or else for others. Every site is taken to cover 0.2 nm², to match the calculated one, to ignore its neighbours and to trap each molecule that strikes it while it's empty. Desorption follows from that by detailed balance. “At once” marks a constant over kT/h, about 10¹³ s⁻¹, where this theory fails and no spread is given. A reaction's rate is how fast an unreacted site is converted for good, if that were its only reaction. A product can fall back until its by-product leaves, or until a further step uses it up, which is assumed to take a second. Only the time that a site spends unreacted is counted, so a rate can exceed that step's. A reaction with no barrier, whose product lies below the bound molecule, is taken straight from the gas, with no wait as that molecule, so its rate is an upper limit. A layer's group that leaves as a molecule counts as lost only once it's in the gas. An H atom that splits off an arriving molecule on a metal is assumed not to return. The rate includes the wait for a molecule, so it can't exceed the collisions, and methods that all reach that limit may still differ on the barrier. Tunnelling, other conformers and a weakly bound molecule's free gliding are left out, so the spread isn't the whole error. These are single steps on an ideal face, and not rates of growth.", "celsius": [150, 250, 350], "pressures_Pa": {"precursor": 10, "inhibitor": 100, "co-reactant": 100}}, "surfaces": {"TiN(100)": {"is": "bare TiN(100)", "work_function_eV": {"r²SCAN+rVV10": 2.79}}, "HfO₂": {"is": "amorphous HfO₂ with 6.7 OH per nm²", "note": "This is one patch of 1.2 nm² of one glass, whose sites differ from each other and from other patches'.", "slab's_band_edges_from_the_vacuum_eV": {"r²SCAN+rVV10": {"highest_filled": -5.69, "lowest_empty": -1.4}, "HSE06-D3(BJ)": {"highest_filled": -6.39, "lowest_empty": -1.07}}}}, "precursor_on_the_clean_surfaces": {"TiN(100)": {"cell": "1.16 nm², 104 atoms before the gas, 3×3 k-points and 510 eV", "whole_molecule": {"held_by": "1 bond between its Hf and the face's N and 3 bonds between its N and the face's Ti", "shortest_distances_Å": {"its Hf to the face's N": 2.29, "its N to the face's Ti": 2.28}, "its_most_stretched_bond": "Hf–N, by 8%", "bader_charge_of_the_bound_molecule_e": -0.21, "binding_energy_eV": {"r²SCAN+rVV10": -3.03, "rev-vdW-DF2": -2.52, "optB88-vdW": -2.81, "spread": "0.51 eV (17%)"}, "vibrations": "calculated", "desorption": {"log10_rate_constant_per_second": {"r²SCAN+rVV10": [-11.3, -4.6, -0.1], "rev-vdW-DF2": [-5.1, 0.4, 4.1], "optB88-vdW": [-8.6, -2.5, 1.7], "spread": [6.2, 5.0, 4.2]}}}, "fastest_reaction_by_r²SCAN+rVV10_at_250_C": {"equation": "Hf(NMe₂)₄ → C₈H₂₃HfN₄* + H*, by C–H scission, on the face's metal atoms", "doubts": ["Some of these results are doubtful; see the notes after them."], "sort": "scission of one of its C–H bonds on the face's metal atoms", "lengths_at_its_top_Å": {"C–H, parting": 1.55}, "bader_charge_of_the_gas's_atoms_at_its_end_e": -1.19, "reaction_energy_eV": {"r²SCAN+rVV10": -2.97, "rev-vdW-DF2": -2.24, "optB88-vdW": -2.57, "spread": "0.73 eV (25%)"}, "vibrations": "calculated", "notes_on_the_results": {"doubts": ["By r²SCAN+rVV10 at 250 °C its H could return within a second, so its rate holds only if that H is carried off.", "On its path the molecule comes near its periodic image, so the values include that contact."]}}, "other_reactions": [{"equation": "Hf(NMe₂)₄ → Hf(NMe₂)₃* + NMe₂*", "doubts": ["Some of these results are doubtful; see the notes after them."], "r²SCAN+rVV10": {"reaction_energy_eV": -2.35}, "notes_on_the_results": {"doubts": ["At 250 °C its product mostly falls back.", "On its path the molecule comes near its periodic image, so the values include that contact."]}}, {"equation": "Hf(NMe₂)₄ → C₈H₂₃HfN₄* + H*, by C–H scission, with the H going to the face's N", "doubts": ["Some of these results are doubtful; see the notes after them."], "r²SCAN+rVV10": {"reaction_energy_eV": -1.96}, "notes_on_the_results": {"doubts": ["At 250 °C its product mostly falls back.", "On its path the molecule comes near its periodic image, so the values include that contact."]}}]}, "HfO₂": {"cell": "1.19 nm², 105 atoms before the gas, 1×1 k-points and 540 eV", "doubts": ["Some of these results are doubtful; see the notes after them."], "whole_molecule": {"held_by": "1 bond between its Hf and the face's O, 1 bond between its N and the face's Hf and 1 hydrogen bond between its N and the face's H", "shortest_distances_Å": {"its Hf to the face's O": 2.13, "its N to the face's Hf": 2.33, "its N to the face's H": 1.88}, "its_most_stretched_bond": "Hf–N, by 11%", "bader_charge_of_the_bound_molecule_e": 0.07, "binding_energy_eV": {"r²SCAN+rVV10": -2.19, "rev-vdW-DF2": -1.83, "optB88-vdW": -2.14, "HSE06-D3(BJ)": -2.18, "ωB97M-V": -2.24, "spread": "0.41 eV (19%)"}, "vibrations": "calculated", "desorption": {"log10_rate_constant_per_second": {"r²SCAN+rVV10": [-2.5, 2.2, 5.5], "rev-vdW-DF2": [1.7, 5.7, 8.3], "optB88-vdW": [-1.9, 2.7, 5.9], "HSE06-D3(BJ)": [-2.4, 2.3, 5.5], "ωB97M-V": [-3.2, 1.7, 5.0], "spread": [4.9, 4.0, 3.3]}}}, "fastest_reaction_by_r²SCAN+rVV10_at_250_C": {"equation": "O–H* + Hf(NMe₂)₄ → O–Hf(NMe₂)₃* + HNMe₂", "doubts": ["Some of these results are doubtful; see the notes after them."], "sort": "exchange of its NMe₂ with the face's O–H", "lengths_at_its_top_Å": {"O–H, parting": 1.1, "H–N, forming": 1.5, "Hf–O, forming": 2.56}, "desorption_barrier_of_the_by_product_eV": {"r²SCAN+rVV10": 1.08, "rev-vdW-DF2": 0.94, "optB88-vdW": 1.08, "HSE06-D3(BJ)": 0.92, "ωB97M-V": 1.17, "spread": "0.25 eV (23%)"}, "vibrations": "calculated and estimated", "notes_on_the_results": {"doubts": ["Another proposed path, which might be lower, came to nothing in DFT."]}}, "other_reactions": [{"equation": "Hf(NMe₂)₄ → HfC₈H₂₄N₄(H)*, with what it took from the face in brackets", "no_result": "DFT followed it, but its top, its product or its rate was unsound, so its values are left out. As calculated it wasn't clearly faster than those that are given, though it might be."}, {"equation": "Hf(NMe₂)₄ → Hf(NMe₂)₃* + NMe₂*", "no_result": "DFT followed it, but its top, its product or its rate was unsound, so its values are left out. As calculated it wasn't clearly faster than those that are given, though it might be."}], "notes_on_the_results": {"doubts": ["The face has rearranged under the bound molecule, in that 1 of its Hf–O bonds parted. The binding includes that, and no barrier to it was searched for."]}}}, "inhibitor_on_the_clean_surfaces": {"TiN(100)": {"cell": "1.16 nm², 104 atoms before the gas, 3×3 k-points and 510 eV", "whole_molecule": {"held_by": "2 bonds between its N and the face's Ti", "shortest_distances_Å": {"its N to the face's Ti": 2.5}, "its_most_stretched_bond": "Si–N, by 4%", "bader_charge_of_the_bound_molecule_e": -0.07, "binding_energy_eV": {"r²SCAN+rVV10": -1.43, "rev-vdW-DF2": -1.17, "optB88-vdW": -1.4, "spread": "0.26 eV (18%)"}, "vibrations": "calculated", "desorption": {"log10_prefactor_per_second_at_250_C": 20.5, "log10_rate_constant_per_second": {"r²SCAN+rVV10": [4.8, 7.8, 9.8], "rev-vdW-DF2": [7.9, 10.3, 11.9], "optB88-vdW": [5.2, 8.2, 10.1], "spread": [3.1, 2.5, 2.1]}}}, "fastest_reaction_by_r²SCAN+rVV10_at_250_C": {"equation": "SiMe₂(NMe₂)₂ → SiMe₂(NMe₂)* + NMe₂*", "doubts": ["Some of these results are doubtful; see the notes after them."], "sort": "scission of its Si–NMe₂ bond", "lengths_at_its_top_Å": {"Si–N, parting": 2.28}, "bader_charge_of_the_gas's_atoms_at_its_end_e": 0.17, "reaction_energy_eV": {"r²SCAN+rVV10": -1.52, "rev-vdW-DF2": -1.19, "optB88-vdW": -1.42, "spread": "0.33 eV (22%)"}, "vibrations": "calculated", "log10_prefactor_per_second_at_250_C": 11.1, "notes_on_the_results": {"doubts": ["Its reaction energy is that of a lower form of the product, to which no way was calculated."]}}, "other_reactions": [{"equation": "SiMe₂(NMe₂)₂ → C₆H₁₇N₂Si* + H*, by C–H scission, with the H going to the face's N", "r²SCAN+rVV10": {"reaction_energy_eV": -0.26}, "notes_on_the_results": {"doubts": ["At 250 °C its product mostly falls back."]}}, {"equation": "SiMe₂(NMe₂)₂ → C₆H₁₇N₂Si* + H*, by C–H scission, on the face's metal atoms", "r²SCAN+rVV10": {"reaction_energy_eV": -1.25}}]}, "HfO₂": {"cell": "1.19 nm², 105 atoms before the gas, 1×1 k-points and 540 eV", "whole_molecule": {"held_by": "1 bond between its N and the face's Hf", "shortest_distances_Å": {"its N to the face's Hf": 2.64}, "its_most_stretched_bond": "Si–N, by 5%", "bader_charge_of_the_bound_molecule_e": 0.03, "binding_energy_eV": {"r²SCAN+rVV10": -1.23, "rev-vdW-DF2": -0.95, "optB88-vdW": -1.27, "HSE06-D3(BJ)": -1.35, "ωB97M-V": -1.39, "spread": "0.44 eV (36%)"}, "vibrations": "calculated", "desorption": {"log10_prefactor_per_second_at_250_C": 19.9, "log10_rate_constant_per_second": {"r²SCAN+rVV10": [6.8, 9.3, 11.0], "rev-vdW-DF2": [10.1, 12.0, "at once"], "optB88-vdW": [6.4, 9.0, 10.7], "HSE06-D3(BJ)": [5.3, 8.1, 10.0], "ωB97M-V": [5.0, 7.8, 9.7], "spread": [5.1, 4.2, null]}}}, "fastest_reaction_by_r²SCAN+rVV10_at_250_C": {"equation": "O–H* + SiMe₂(NMe₂)₂ → O–SiMe₂(NMe₂)* + HNMe₂", "sort": "exchange of its NMe₂ with the face's O–H", "lengths_at_its_top_Å": {"O–H, parting": 1.02, "H–N, forming": 1.61, "Si–O, forming": 2.42}, "reaction_energy_with_the_by_product_in_the_gas_eV": {"r²SCAN+rVV10": -1.39, "rev-vdW-DF2": -1.27, "optB88-vdW": -1.4, "HSE06-D3(BJ)": -1.47, "ωB97M-V": -1.35, "spread": "0.20 eV (14%)"}, "desorption_barrier_of_the_by_product_eV": {"r²SCAN+rVV10": 0.76, "rev-vdW-DF2": 0.74, "optB88-vdW": 0.87, "HSE06-D3(BJ)": 0.85, "ωB97M-V": 0.75, "spread": "0.13 eV (17%)"}, "vibrations": "calculated", "log10_prefactor_per_second_at_250_C": 11.0}, "other_reactions": [{"equation": "SiMe₂(NMe₂)₂ → SiMe₂(NMe₂)* + NMe₂*", "doubts": ["Some of these results are doubtful; see the notes after them."], "r²SCAN+rVV10": {"reaction_energy_eV": -0.83}, "notes_on_the_results": {"doubts": ["At 250 °C its product mostly falls back.", "Its reaction energy is that of a lower form of the product, to which no way was calculated."]}}]}}, "inhibitor_layers": {"TiN(100)": {"form": "a layer of SiC₄H₁₂N and C₂H₆N from SiMe₂(NMe₂)₂, held by Si–N and N–Ti bonds (SiMe₂(NMe₂)₂ → SiC₄H₁₂N* + C₂H₆N*)", "molecules_in_the_cell": 2, "molecules_per_nm2": 1.1, "height_Å": 4.0, "bonds_to_the_face_of_its_largest_fragment": {"Si–N": {"for_each_molecule": 1.0, "mean_Å": 1.73}, "N–Ti": {"for_each_molecule": 1.0, "mean_Å": 2.36}}, "share_of_the_face_hidden_from_above": 0.72, "widest_opening_from_above_Å": 2.9, "widest_opening_with_one_missing_Å": 9.0, "energy_of_adding_the_first_eV": {"r²SCAN+rVV10": -1.53, "rev-vdW-DF2": -1.19, "optB88-vdW": -1.41, "spread": "0.34 eV (22%)"}, "loss_by_heat": {"equation": "C₄H₁₂NSi* → CH₃* + C₃H₉NSi*", "doubts": ["Only the scission of one of each molecule's Si–C bonds was searched. Its other bonds may part far sooner.", "Some of these results are doubtful; see the notes after them."], "reaction_energy_eV": {"r²SCAN+rVV10": 1.44, "rev-vdW-DF2": 1.49, "optB88-vdW": 1.44, "spread": "0.05 eV (3%)"}, "vibrations": "calculated and estimated", "log10_rate_of_crossing_its_top_per_molecule_per_second": {"r²SCAN+rVV10": [-7.1, -3.3, -0.7], "rev-vdW-DF2": [-7.4, -3.5, -0.9], "optB88-vdW": [-7.6, -3.6, -1.0], "spread": [0.5, 0.3, 0.3]}, "notes_on_the_results": {"doubts": ["By r²SCAN+rVV10 at 250 °C its product mostly falls back, so its rate of crossing is an upper limit on its decomposing by this path.", "In C₄H₁₂NSi* → CH₃* + C₃H₉NSi* nothing was followed to the gas. Its products lie where the path ended, which may be far above their lowest places. So the molecule may decompose nearly as fast as it crosses that top."]}}, "loss_by_H₂O": {"equation": "C₄H₁₂NSi* + H₂O → C₄H₁₃NOSi + H*", "doubts": ["An estimate of a top's vibrations is raised by 0.13 eV at 500 K, which is the median excess of the calculated ones in like losses.", "Some of these results are doubtful; see the notes after them."], "reaction_energy_with_the_by_product_in_the_gas_eV": {"r²SCAN+rVV10": 1.08, "rev-vdW-DF2": 0.92, "optB88-vdW": 1.06, "spread": "0.16 eV (15%)"}, "vibrations": "calculated and estimated", "notes_on_the_results": {"doubts": ["A constrained structure stands in for its transition state, so its rate is rough.", "This is of H₂O's binding. No bound state of the whole molecule was found."]}}}, "HfO₂": {"form": "a layer of SiC₄H₁₂N from SiMe₂(NMe₂)₂, held by Si–O bonds, in place of some of the face's H (SiMe₂(NMe₂)₂ + H* → SiC₄H₁₂N* + C₂H₇N)", "molecules_in_the_cell": 2, "molecules_per_nm2": 1.7, "height_Å": 3.8, "bonds_to_the_face": {"Si–O": {"for_each_molecule": 1.0, "mean_Å": 1.63}}, "hydrogen_bonds": {"the face's O–H to its N": {"for_each_molecule": 1.0, "mean_Å": 1.73}}, "share_of_the_face_hidden_from_above": 0.65, "widest_opening_from_above_Å": 3.9, "widest_opening_with_one_missing_Å": 8.4, "face's_protons_left_in_the_cell": {"O–H": 6}, "energy_of_adding_the_first_eV": {"r²SCAN+rVV10": -1.39, "rev-vdW-DF2": -1.26, "optB88-vdW": -1.4, "HSE06-D3(BJ)": -1.47, "ωB97M-V": -1.35, "spread": "0.21 eV (15%)"}, "loss_by_heat": {"equation": "C₄H₁₂NOSi* + H* → C₄H₁₃NOSi", "note": "In r²SCAN+rVV10 its top is crossed far faster than this, and the rate is set by the escape of what leaves.", "reaction_energy_with_the_by_product_adsorbed_eV": {"r²SCAN+rVV10": 0.96, "rev-vdW-DF2": 1.02, "optB88-vdW": 0.99, "HSE06-D3(BJ)": 0.99, "ωB97M-V": 0.86, "spread": "0.16 eV (17%)"}, "reaction_energy_with_the_by_product_in_the_gas_eV": {"r²SCAN+rVV10": 2.64, "rev-vdW-DF2": 2.44, "optB88-vdW": 2.71, "HSE06-D3(BJ)": 2.67, "ωB97M-V": 2.68, "spread": "0.27 eV (10%)"}, "vibrations": "calculated", "log10_rate_per_molecule_per_second": {"r²SCAN+rVV10": [-11.4, -5.6, -1.7], "rev-vdW-DF2": [-9.0, -3.6, 0.0], "optB88-vdW": [-12.2, -6.2, -2.2], "HSE06-D3(BJ)": [-11.7, -5.9, -1.9], "ωB97M-V": [-11.9, -6.0, -2.0], "spread": [3.2, 2.6, 2.2]}}, "loss_by_H₂O": {"equation": "C₄H₁₂NOSi* + H₂O → C₄H₁₃NOSi + OH*", "note": "In r²SCAN+rVV10 its top is crossed far faster than this, and the rate is set by the escape of what leaves.", "reaction_energy_with_the_by_product_adsorbed_eV": {"r²SCAN+rVV10": -0.1, "rev-vdW-DF2": -0.01, "optB88-vdW": -0.12, "HSE06-D3(BJ)": -0.01, "ωB97M-V": -0.11, "spread": "0.11 eV (110%)"}, "reaction_energy_with_the_by_product_in_the_gas_eV": {"r²SCAN+rVV10": 0.99, "rev-vdW-DF2": 0.94, "optB88-vdW": 1.13, "HSE06-D3(BJ)": 1.14, "ωB97M-V": 1.01, "spread": "0.20 eV (20%)"}, "vibrations": "calculated"}}}, "precursor_on_a_full_layer": {"TiN(100)": {"note": "These take the layer as given, though r²SCAN+rVV10 doesn't show it to stay at 350 °C.", "cell": "1.78 nm², with 214 atoms in the slab and its layer, 2×2 k-points and a cutoff of 510 eV", "not_searched": ["The clean face's reaction Hf(NMe₂)₄ → C₈H₂₃HfN₄* + H*, by C–H scission, with the H going to the face's N wasn't searched here.", "The clean face's reaction Hf(NMe₂)₄ → Hf(NMe₂)₃* + NMe₂* wasn't searched here.", "The products of scission of one of its C–H bonds on the face's metal atoms didn't keep their bonds as DFT relaxed them."], "whole_molecule": {"held_by": "no bond or hydrogen bond, going by distances", "shortest_distances_Å": {"its Hf to an inhibitor's H": 2.95}, "height_of_its_Hf_above_the_undisturbed_layer's_highest_heavy_atom_Å": 3.0, "bader_charge_of_the_bound_molecule_e": 0.0, "binding_energy_eV": {"r²SCAN+rVV10": -0.86, "rev-vdW-DF2": -0.68, "optB88-vdW": -1.0, "spread": "0.32 eV (37%)"}, "vibrations": "estimated", "desorption": {"log10_prefactor_per_second_at_250_C": 19.1, "log10_rate_constant_per_second": {"r²SCAN+rVV10": [10.2, 11.9, 13.1], "rev-vdW-DF2": [12.3, "at once", "at once"], "optB88-vdW": [8.6, 10.6, 11.9], "spread": [3.7, null, null]}}}, "fastest_reaction_by_r²SCAN+rVV10_at_250_C": {"equation": "[C₄H₁₂NSi]* + Hf(NMe₂)₄ → NMe₂* + [C₄H₁₂NSi]Hf(NMe₂)₃*, where the inhibitor's group is in square brackets", "doubts": ["Its way in between the inhibitors wasn't followed all the way from the gas, and may have a higher point.", "Some of these results are doubtful; see the notes after them."], "sort": "an attack at the N that anchors the inhibitor, with a ligand going to the face's Ti", "lengths_at_its_top_Å": {"Hf–N, parting": 2.79, "Hf–N, forming": 2.38, "N–Ti, forming": 2.57}, "vibrations": "estimated", "log10_prefactor_per_second_at_250_C": 9.3, "notes_on_the_results": {"doubts": ["By r²SCAN+rVV10 at 250 °C its product mostly falls back, so its rate rests on the assumed further step, and would be higher if that is quicker.", "Its saddle wasn't followed down to the reactants and the products.", "Other bonds changed too, or an inhibitor was pushed up, and the energies include that."]}}}, "HfO₂": {"cell": "1.19 nm², with 139 atoms in the slab and its layer, 1×1 k-points and a cutoff of 540 eV", "not_searched": ["The clean face's reaction Hf(NMe₂)₄ → Hf(NMe₂)₃* + NMe₂* wasn't searched here."], "whole_molecule": {"held_by": "no bond or hydrogen bond, going by distances", "shortest_distances_Å": {"its Hf to an inhibitor's H": 3.09}, "height_of_its_Hf_above_the_undisturbed_layer's_highest_heavy_atom_Å": 0.4, "bader_charge_of_the_bound_molecule_e": 0.01, "binding_energy_eV": {"r²SCAN+rVV10": -0.91, "rev-vdW-DF2": -0.74, "optB88-vdW": -1.16, "HSE06-D3(BJ)": -1.03, "ωB97M-V": -1.04, "spread": "0.42 eV (46%)"}, "vibrations": "estimated", "desorption": {"log10_prefactor_per_second_at_250_C": 19.1, "log10_rate_constant_per_second": {"r²SCAN+rVV10": [9.6, 11.4, 12.7], "rev-vdW-DF2": [11.6, 13.0, "at once"], "optB88-vdW": [6.6, 9.0, 10.6], "HSE06-D3(BJ)": [8.2, 10.3, 11.7], "ωB97M-V": [8.0, 10.1, 11.6], "spread": [5.0, 4.0, null]}}}, "other_reactions": [{"equation": "Hf(NMe₂)₄ → HfC₈H₂₄N₄(H)*, with what it took from the face in brackets", "doubts": ["Some of these results are doubtful; see the notes after them."], "notes_on_the_results": {"doubts": ["At 250 °C its product mostly falls back.", "Its product has a HfC₈H₂₅N₄ with no bond to the face or the layer. Whether that would stay wasn't calculated."]}}, {"equation": "O–[C₄H₁₂NSi]* + Hf(NMe₂)₄ → O–Hf(NMe₂)₃* + [C₄H₁₂NSi]NMe₂, where the inhibitor's group is in square brackets", "doubts": ["Some of these results are doubtful; see the notes after them."], "r²SCAN+rVV10": {"reaction_energy_with_the_by_product_in_the_gas_eV": -0.34}, "notes_on_the_results": {"doubts": ["Its saddle wasn't followed down to the reactants and the products.", "Other bonds changed too, or an inhibitor was pushed up, and the energies include that."]}}]}}, "precursor_on_a_layer_with_one_molecule_missing": {"TiN(100)": {"note": "These take the layer as given, though r²SCAN+rVV10 doesn't show it to stay at 350 °C.", "cell": "1.78 nm², with 187 atoms in the slab and its layer, 2×2 k-points and a cutoff of 510 eV", "not_searched": ["The clean face's reaction Hf(NMe₂)₄ → C₈H₂₃HfN₄* + H*, by C–H scission, with the H going to the face's N wasn't searched here.", "The clean face's reaction Hf(NMe₂)₄ → Hf(NMe₂)₃* + NMe₂* wasn't searched here."], "whole_molecule": {"held_by": "bonding of its Hf to the face's N and bonding of its N to the face's Ti", "shortest_distances_Å": {"its N to the face's Ti": 2.29, "its Hf to the face's N": 2.29}, "height_of_its_Hf_above_the_undisturbed_layer's_highest_heavy_atom_Å": -0.5, "bader_charge_of_the_bound_molecule_e": -0.21, "binding_energy_eV": {"r²SCAN+rVV10": -3.07, "rev-vdW-DF2": -2.55, "optB88-vdW": -2.9, "spread": "0.52 eV (17%)"}, "vibrations": "estimated", "desorption": {"log10_prefactor_per_second_at_250_C": 24.5, "log10_rate_constant_per_second": {"r²SCAN+rVV10": [-10.7, -3.9, 0.6], "rev-vdW-DF2": [-4.5, 1.0, 4.8], "optB88-vdW": [-8.6, -2.3, 2.0], "spread": [6.2, 4.9, 4.2]}}}, "fastest_reaction_by_r²SCAN+rVV10_at_250_C": {"equation": "Hf(NMe₂)₄ → C₈H₂₃HfN₄* + H*, by C–H scission, on the face's metal atoms", "doubts": ["Its product was made from a whole precursor that had reached the metal, by moving one H atom, and no path to that form was searched."], "sort": "scission of one of its C–H bonds on the face's metal atoms", "lengths_at_its_top_Å": {"C–H, parting": 1.64}, "reaction_energy_eV": {"r²SCAN+rVV10": -2.47, "rev-vdW-DF2": -1.77, "optB88-vdW": -2.2, "spread": "0.70 eV (28%)"}, "vibrations": "estimated", "log10_prefactor_per_second_at_250_C": 12.7}}, "HfO₂": {"cell": "1.19 nm², with 122 atoms in the slab and its layer, 1×1 k-points and a cutoff of 540 eV", "not_searched": ["The clean face's reaction Hf(NMe₂)₄ → Hf(NMe₂)₃* + NMe₂* wasn't searched here."], "whole_molecule": {"held_by": "hydrogen bonding of its N to the face's H", "shortest_distances_Å": {"its N to the face's H": 1.82}, "height_of_its_Hf_above_the_undisturbed_layer's_highest_heavy_atom_Å": -1.7, "bader_charge_of_the_bound_molecule_e": 0.08, "binding_energy_eV": {"r²SCAN+rVV10": -1.45, "rev-vdW-DF2": -1.22, "optB88-vdW": -1.71, "HSE06-D3(BJ)": -1.71, "ωB97M-V": -1.49, "spread": "0.49 eV (34%)"}, "vibrations": "estimated", "desorption": {"log10_prefactor_per_second_at_250_C": 19.1, "log10_rate_constant_per_second": {"r²SCAN+rVV10": [3.1, 6.2, 8.2], "rev-vdW-DF2": [5.9, 8.4, 10.1], "optB88-vdW": [0.1, 3.7, 6.2], "HSE06-D3(BJ)": [0.0, 3.7, 6.1], "ωB97M-V": [2.7, 5.8, 7.9], "spread": [5.9, 4.7, 4.0]}}}, "fastest_reaction_by_r²SCAN+rVV10_at_250_C": {"equation": "O–H* + Hf(NMe₂)₄ → O–Hf(NMe₂)₃* + HNMe₂", "doubts": ["Some of these results are doubtful; see the notes after them."], "sort": "exchange of its NMe₂ with the face's O–H", "lengths_at_its_top_Å": {"O–H, parting": 1.16, "H–N, forming": 1.38, "Hf–O, forming": 2.03}, "reaction_energy_with_the_by_product_in_the_gas_eV": {"r²SCAN+rVV10": -1.95, "rev-vdW-DF2": -1.66, "optB88-vdW": -2.05, "HSE06-D3(BJ)": -2.17, "ωB97M-V": -2.04, "spread": "0.51 eV (26%)"}, "vibrations": "estimated", "log10_prefactor_per_second_at_250_C": 8.1, "notes_on_the_results": {"doubts": ["Other bonds changed too, or an inhibitor was pushed up, and the energies include that."]}}, "other_reactions": [{"equation": "Hf(NMe₂)₄ → HfC₈H₂₄N₄(H)*, with what it took from the face in brackets, where the product has changes beyond this equation (1 more N–H bond formed with the surface's H)", "doubts": ["Some of these results are doubtful; see the notes after them."], "r²SCAN+rVV10": {"reaction_energy_eV": -3.18}, "notes_on_the_results": {"doubts": ["Other bonds changed too, or an inhibitor was pushed up, and the energies include that."]}}, {"doubts": ["Its top is a structure with a sum of its reacting bonds' lengths held where, in DFT's own scan along that, the force on its spring changed sign.", "Some of these results are doubtful; see the notes after them."], "r²SCAN+rVV10": {"reaction_energy_with_the_by_product_in_the_gas_eV": -0.28}, "notes_on_the_results": {"doubts": ["Its top is a constrained structure, and no saddle.", "Other bonds changed too, or an inhibitor was pushed up, and the energies include that."]}}, {"equation": "Hf(NMe₂)₄ → its products* (H–N formed)", "doubts": ["Some of these results are doubtful; see the notes after them."], "r²SCAN+rVV10": {"reaction_energy_eV": -2.06}, "notes_on_the_results": {"doubts": ["No barrier was found.", "At 250 °C its product mostly falls back.", "That nothing hinders its way from the gas is the learned potential's finding alone.", "Other bonds changed too, or an inhibitor was pushed up, and the energies include that."]}}]}}, "comparison": {"about": "These are calculated steps on ideal slabs, and no forecast of whether or where a film grows, even where the methods agree. A rule that we built on such steps called 22 of 50 published cases of selective deposition rightly (44%), where always saying “no selectivity” gets 25. What follows comes from the same states as the rates above. The precursor's uptake is how often an empty site gains it for at least a second. Where the bound molecule stays that long, every collision is assumed to count, less any that a calculated saddle before that state turns back. Otherwise it's the collisions times the chance of its likeliest reaction that leaves its central atom there. It has a range where a product can fall back or carry that atom off, or where the whole molecule, if it ignored its neighbours, would fill most sites but leaves within a second, as the further step that uses that state up takes a second or no time. Where r²SCAN+rVV10 has a by-product leave within that second, its calculated exit is the further step, and gives no range. By our own criterion the inhibitor stays where a lone molecule takes the layer's form within 100 s at 100 Pa, and then can't return to the gas within a second. A form that loses an H to a metal, or an acidic one to a bare metallic nitride's N or a metal's adsorbed O (whose hop to the metal is assumed), stays instead unless it's over 0.2 eV uphill in free energy, with that H adsorbed or gone as H₂ at 0.1 Pa, and always where we lack the H's energy. The layer is then taken to be complete, unless heat removes one of its molecules, or takes one over the top of a scission on a metal (other than a β hydrogen's), within a second, which may only thin it, and the precursor then has no rate. Nor has it where a form that wouldn't last crosses such a top, or loses one of two fragments other than H, sooner than it returns to the gas. Otherwise, where no form stays the surface is taken to be clean, though a few molecules may still break there, and where only another form does, whose layer wasn't calculated, the precursor has no rate. A layer is full by our own cut-off on what a further molecule gains, and a missing molecule's site is as it was before the inhibitor came. Further bonds, cross-links and reactions of a molecule's leftover ligands are left out, and only a few sorts of loss were searched. A form that has given off a by-product is assumed not to return, though on a hydroxylated oxide it might, by taking a neighbouring OH's proton.", "the_inhibitor's_fate": {"TiN(100)": {"note": "These leave out a possible way of decomposing, which wasn't searched.", "r²SCAN+rVV10": ["stays", "stays", "doesn't stay"], "rev-vdW-DF2": ["reacts too slowly to stay", "doesn't stay", "doesn't stay"], "optB88-vdW": ["stays", "stays", "doesn't stay"]}, "HfO₂": {"r²SCAN+rVV10": ["stays", "stays", "stays"], "rev-vdW-DF2": ["stays", "stays", "stays"], "optB88-vdW": ["stays", "stays", "stays"], "HSE06-D3(BJ)": ["stays", "stays", "stays"], "ωB97M-V": ["stays", "stays", "stays"]}}, "log10_of_the_precursor's_uptake_on_TiN(100)_over_that_on_HfO₂": {"without the inhibitor": {"r²SCAN+rVV10": [0.0, 0.0, 0.0], "rev-vdW-DF2": [0.0, 0.0, 0.1], "optB88-vdW": [0.0, 0.0, 0.0], "spread": [0.0, 0.0, 0.1]}}, "at_250_C": {"the inhibitor": "By r²SCAN+rVV10, on TiN(100) the inhibitor stays, and on HfO₂ it stays. On TiN(100) the layer may decompose far sooner than calculated, by a scission that wasn't searched. On TiN(100) each of its molecules keeps a reactive group on its Si, whose further reactions are left out. On HfO₂ H₂O removes a better-held molecule of the layer in about 10^1 s (C₄H₁₂NOSi* + H₂O → C₄H₁₃NOSi + OH*, +1.0 eV). What that leaves can differ from the calculated gap. On HfO₂ one more molecule would still lower the free energy, by about 0.7 eV, so a real layer may be denser, and may block better. On HfO₂ each of its molecules keeps a reactive group on its Si, whose further reactions are left out. By rev-vdW-DF2, on TiN(100) it doesn't stay. The film's own surface is like HfO₂, so in this model further doses of the inhibitor would fare on the film as they do there.", "without the inhibitor": "By r²SCAN+rVV10, on TiN(100) the precursor binds by 3.0 eV and stays, and is assumed to be taken up at every collision, which is an upper limit, as any barrier on its way in is left out. On HfO₂ the precursor is taken up by reacting (O–H* + Hf(NMe₂)₄ → O–Hf(NMe₂)₃* + HNMe₂), at about 10^4 s⁻¹. Its calculated uptake is within tenfold on the two by all 3 methods. It's over 1 s⁻¹ on both by all 3 methods."}}, "run_times": {"about": "Measured hours of all the calculations that this pair draws on, most of which other records share. A card is a GPU.", "programs": ["dft", "dft", "PET-MAD-S 1.6.0", "dft-python", "simple-dftd3 1.7"], "r²SCAN+rVV10": {"core_hours": 1751.94}, "rev-vdW-DF2": {"core_hours": 135.48}, "optB88-vdW": {"core_hours": 144.85}, "HSE06-D3(BJ)": {"core_hours": 99.77, "card_hours": 0.29}, "ωB97M-V": {"core_hours": 176.34, "card_hours": 0.7}, "searches, and other runs": {"core_hours": 926.81, "card_hours": 0.38}}}